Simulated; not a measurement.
{"formula": "YVMnGe2", "space_group": "I-4m2", "property": "plasma frequency and Fermi velocity", "method": {"name": "r²SCAN", "program": "The DFT code and BoltzTraP2 26.3.1", "known_error": "In our tests on 28 metals, its plasma frequencies missed the measured ones by 13% in the median and were mostly too high, most of all in the magnets Fe and FeSn, at 1.7 and 2.6 times the measured."}, "notes": ["BoltzTraP2 interpolated the bands from 210 irreducible k-points. The sums over the Fermi surface are at 300 K, without spin–orbit coupling. The plasma frequency is Drude's, unscreened. All electrons are taken to have one mean free path λ, which isn't calculated. Correlations that make electrons heavier are left out.", "These are the figures of the magnetic order that is given, and can change much with that order.", "The remaining notes are on the crystal's structure and ground state.", "r²SCAN can give a metal moments that are too large, or that the real one lacks, and can choose the wrong order."], "structure": {"cell": {"a": 4.025, "c": 11.103}, "sites": [["Y", "2a", 0, 0, 0], ["V", "2c", 0, 0.5, 0.25], ["Mn", "2d", 0, 0.5, 0.75], ["Ge", "4e", 0, 0, 0.3879]], "relaxed_in": "r²SCAN", "starting_structure": "a calculated one from the Alexandria database"}, "values": {"plasma_frequency_eV": 2.42, "rms_fermi_velocity_1e5_m_per_s": 2.37, "resistivity_times_mean_free_path_1e-16_ohm_m2": 22.2, "lowest_plasma_frequency_eV": 2.29, "highest_plasma_frequency_eV": 2.48, "resistivity_times_mean_free_path_along_best_axis_1e-16_ohm_m2": 21.3, "resistivity_times_mean_free_path_along_worst_axis_1e-16_ohm_m2": 24.1, "spin_polarisation_of_current_percent": -30}, "ground_state": {"method": "r²SCAN", "program": "dft", "energy_above_hull_meV_per_atom": 0, "magnetic_order": "ferrimagnetic"}, "notes_on_the_results": {"notes": ["The plasma frequency is 2.48 eV in the ab plane and 2.29 along c, with a root mean square of 2.42.", "The resistivity times λ is 21.3 × 10⁻¹⁶ Ω m² in the ab plane and 24.1 along c, with a harmonic mean of 22.2.", "The mean plasma frequency is 1.43 eV for the majority spin and 1.95 eV for the minority spin, which add in squares. In these sums the two spins have 0.16 and 0.56 states per eV and atom, with root-mean-square velocities of 2.98 and 2.17 × 10⁵ m/s. With one relaxation time, the current's spin polarisation is 30%, in favour of the minority spin."]}, "run_times": {"this_property": ["r²SCAN single point with band energies (5 atoms, 972 k-points, bands at 89 k-points, spin-polarised): 33 s on 4 vCPUs (AMD EPYC).", "r²SCAN single point with band energies, 2 runs (5 atoms, 972 k-points, spin-polarised): 16 s (bands at 210 k-points) and 20 s (bands at 320 k-points) on 16 vCPUs (AMD EPYC).", "BoltzTraP2, band interpolation and Boltzmann transport, 2 runs (5 atoms, 6 bands): 5 s (89 irreducible k-points) and 6 s (210 irreducible k-points) on 4 vCPUs (AMD EPYC).", "Together these used 13 vCPU-minutes."]}}